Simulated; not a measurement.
{"material": "amorphous As₄₅Te₂₉Se₂₆", "family": "selector and phase-change alloys", "design": {"base": "As", "second": "Te", "second_percent": 29, "third": "Se", "third_percent": 26, "fourth": null, "fourth_percent": 0}, "nominal_atomic_percent": {"As": 45.0, "Se": 26.0, "Te": 29.0}, "method": "One cell of this glass, which learned potentials quenched from the melt and DFT then relaxed. One cell's values scatter about the glass's. The melts were cooled under a load, which was chosen to bring six trial glasses near their measured densities. So fast a quench leaves more disorder than a real glass has, and the composition may really crystallise or unmix. VASP then calculated the cells in r²SCAN+rVV10 at one k-point, without spin. A cell counts as relaxed if no force is over 0.15 eV/Å. A learned potential proposes how the ions follow a strain or a field, and directions in which it slides are pinned. That can leave one cell's modulus a fifth too high. The moduli are Voigt's averages, an upper bound. Neighbours are counted within 0.4 Å of the sum of their covalent radii but not across four-membered rings, and their means are over the atoms. The mean bond length averages each kind of bond's median. The formation energy is from the elements' crystals and molecules, whose runs had their own cutoff and k-meshes, with no correction. The electrons' responses are plain r²SCAN's. The spectrum is of independent electrons on a finer mesh, with the empty bands raised by HSE06's shift. Tauc's line is fitted where α is 100,000 to 400,000 per cm. The index is at 1550 nm, from that spectrum alone. The index leaves out the defects' absorption, below the Tauc gap or under 0.25 eV in r²SCAN. A nearly gapless cell's index can be a fifth from the others'.", "check_against_measurements": {"summary": "Against measurements on chalcogenide films and glasses, this method's mean error, and its root-mean-square error in a change, were: density 3% low and 4% (32 cases, and 1 with no value); Young's modulus 14% low and 20% (32 cases); index 7% high and 11% (18 cases); dielectric constant κ 4% high and 24% (8 cases, and 2 with no value); Tauc gap 22% low and 29% (27 cases). Over amorphous materials of all sorts, they were 1% high and 2% for 50 bond lengths, and 1% high and 13% for 53 coordination numbers. Between like materials the Tauc gap did no better than predicting no change. There were too few cases to judge dielectric constant κ. No formation energy or thermal conductivity was compared.", "properties": {"density": {"bar": "met", "least_change_taken_as_resolved": "10%"}, "Young's modulus": {"bar": "missed, with an error in a change of 20%, against a bar of 13% and 44% for predicting no change", "least_change_taken_as_resolved": "22%"}, "refractive index": {"bar": "missed, with an error in a change of 11%, against a bar of 3.5% and 22% for predicting no change", "least_change_taken_as_resolved": "13%"}, "mean bond length": {"bar": "missed, with an error in a change of 2.7% among films, against a bar of 2% and 22% for predicting no change", "least_change_taken_as_resolved": "4%"}, "mean coordination number": {"bar": "missed, with an error in a change of 13% (15% among films), against a bar of 10% and 69% for predicting no change", "least_change_taken_as_resolved": "17%"}}, "failed": {"Tauc gap, between like materials": "an error in a change of 29%, against a bar of 9% and 24% for predicting no change"}}, "atoms_in_the_cell": {"As": 44, "Se": 26, "Te": 29}, "density_g_per_cm3": 5.063, "youngs_modulus_gpa": 20.862, "mean_coordination": 2.485, "mean_bond_length_angstrom": 2.552, "formation_energy_ev_per_atom": 0.056, "refractive_index": 3.834, "tauc_gap_ev": 0.915, "bulk_modulus_gpa": 16.852, "shear_modulus_gpa": 8.063, "hse06_gap_between_levels_at_gamma_ev": 0.727, "failures": ["It gave no response to a field. Its Born charges missed their sum rule by over 0.1 e an atom, as a stalled run's can, and it is left out."], "structure_from_the_learned_potential": {"cubic_cell_side_angstrom": 14.293, "positions_angstrom": {"As": [[11.993, 5.659, 6.11], [10.18, 5.355, 0.803], [0.577, 14.097, 0.492], [5.405, 8.199, 5.29], [12.404, 2.265, 13.463], [2.394, 2.868, 14.22], [3.209, 9.032, 10.558], [3.348, 11.647, 1.927], [6.963, 12.81, 1.746], [9.119, 10.798, 13.922], [12.208, 12.324, 13.712], [9.126, 7.18, 13.725], [14.134, 12.833, 6.084], [9.637, 6.27, 10.3], [3.861, 7.482, 8.707], [2.12, 2.782, 8.804], [8.564, 12.866, 9.782], [0.861, 1.011, 7.586], [3.025, 14.008, 1.029], [5.966, 6.985, 11.527], [1.717, 10.346, 9.011], [10.86, 8.669, 1.616], [1.392, 13.552, 4.219], [6.33, 1.847, 3.384], [0.7, 1.577, 3.609], [9.818, 0.718, 9.995], [8.027, 5.623, 12.148], [1.142, 5.702, 10.252], [2.871, 13.757, 7.839], [7.093, 12.903, 11.802], [7.998, 1.787, 8.596], [8.97, 13.327, 3.106], [1.721, 9.744, 4.366], [13.095, 2.061, 5.183], [13.029, 5.26, 9.69], [7.284, 8.402, 8.532], [0.255, 12.552, 12.828], [3.692, 11.456, 12.665], [8.921, 11.603, 6.577], [5.42, 4.24, 13.781], [8.769, 11.062, 4.13], [8.829, 1.692, 12.05], [1.075, 4.991, 13.816], [14.119, 6.615, 2.517]], "Se": [[10.576, 3.399, 12.238], [3.737, 13.83, 13.056], [8.736, 13.15, 13.546], [8.485, 8.524, 6.454], [1.71, 6.649, 8.129], [1.599, 10.721, 13.667], [14.211, 10.442, 5.842], [7.248, 2.886, 10.631], [6.339, 0.757, 1.252], [7.915, 0.527, 4.673], [8.325, 4.075, 1.49], [11.168, 10.396, 12.659], [4.572, 6.476, 13.406], [6.854, 13.942, 8.457], [4.098, 3.725, 1.433], [12.55, 6.955, 8.041], [4.859, 10.684, 0.313], [14.001, 4.323, 5.887], [11.734, 14.047, 12.134], [4.744, 5.863, 5.805], [3.906, 2.957, 12.365], [2.381, 12.512, 9.849], [10.605, 6.614, 2.818], [4.783, 5.567, 9.946], [1.897, 6.43, 1.288], [3.986, 1.255, 9.011]], "Te": [[13.399, 4.053, 0.944], [6.53, 5.881, 2.47], [11.226, 10.254, 3.658], [11.124, 1.108, 1.202], [10.77, 9.888, 7.257], [14.087, 12.476, 2.4], [7.405, 8.129, 1.094], [11.173, 2.792, 3.396], [4.478, 8.119, 2.909], [0.735, 2.353, 11.036], [6.605, 4.982, 7.282], [11.89, 6.539, 11.69], [13.671, 9.941, 10.285], [0.971, 7.295, 4.841], [7.152, 10.296, 12.075], [13.545, 0.395, 9.606], [9.405, 8.874, 10.087], [4.339, 0.68, 4.684], [12.014, 13.523, 4.621], [3.577, 9.85, 6.294], [2.556, 2.899, 4.933], [5.859, 10.571, 8.99], [5.301, 12.167, 3.718], [12.263, 11.901, 8.824], [13.449, 8.674, 1.067], [10.369, 3.748, 7.034], [10.322, 13.883, 6.823], [8.436, 4.435, 5.201], [1.204, 7.816, 11.823]]}}, "structure_relaxed_by_dft": {"cubic_cell_side_angstrom": 14.371, "positions_angstrom": {"As": [[11.93, 5.708, 6.166], [10.343, 5.503, 0.693], [0.616, 14.237, 0.728], [5.42, 8.161, 5.088], [12.421, 2.056, 13.701], [2.353, 2.786, 14.301], [3.62, 9.278, 10.421], [3.277, 11.621, 1.749], [7.008, 12.762, 1.818], [9.31, 10.798, 14.153], [12.161, 12.69, 13.625], [9.185, 7.447, 13.8], [14.12, 12.269, 6.696], [9.716, 6.771, 10.274], [3.945, 7.552, 8.594], [2.492, 2.724, 9.212], [8.924, 12.979, 9.848], [1.413, 1.362, 7.396], [3.111, 14.057, 0.944], [6.008, 7.151, 11.507], [1.812, 10.494, 9.067], [10.877, 8.678, 1.708], [1.347, 14.182, 4.587], [6.221, 1.791, 3.206], [0.531, 1.841, 3.446], [10.032, 0.812, 10.136], [8.193, 5.938, 12.071], [1.189, 5.746, 10.333], [2.883, 13.764, 8.101], [7.361, 12.841, 11.788], [8.058, 1.91, 8.798], [8.851, 13.407, 3.349], [1.64, 9.66, 4.39], [13.122, 2.196, 5.203], [13.087, 5.383, 9.739], [7.229, 8.672, 8.804], [0.249, 12.763, 13.122], [3.496, 11.473, 12.662], [8.888, 11.643, 6.688], [5.416, 4.256, 13.645], [8.67, 11.071, 4.268], [9.029, 1.617, 12.247], [0.843, 4.762, 13.851], [14.082, 6.611, 2.494]], "Se": [[10.737, 3.339, 12.446], [3.63, 13.862, 13.005], [8.933, 13.16, 13.655], [8.156, 8.665, 6.685], [1.698, 6.789, 8.24], [1.484, 10.811, 13.904], [14.117, 9.997, 5.887], [7.297, 2.729, 10.926], [6.458, 0.651, 1.166], [7.516, 0.509, 4.753], [8.531, 4.072, 1.188], [11.429, 10.455, 13.003], [4.654, 6.524, 13.391], [7.158, 14.039, 8.536], [4.138, 3.832, 1.269], [12.71, 7.033, 8.026], [4.871, 10.732, 0.095], [13.956, 4.455, 5.723], [12.06, 13.911, 11.584], [4.848, 5.871, 5.884], [3.789, 2.882, 12.386], [1.78, 12.746, 9.987], [10.605, 6.602, 2.857], [4.873, 5.659, 9.962], [1.739, 6.147, 1.256], [4.22, 1.056, 9.263]], "Te": [[13.335, 3.827, 1.058], [6.65, 5.664, 2.338], [11.149, 10.542, 3.534], [11.192, 0.897, 1.436], [10.783, 9.919, 7.368], [0.367, 12.551, 2.758], [7.305, 8.083, 1.148], [11.038, 2.672, 3.551], [4.411, 7.812, 2.772], [0.741, 1.761, 11.001], [6.681, 5.088, 7.464], [11.926, 6.731, 11.71], [14.114, 9.625, 10.474], [0.987, 7.134, 4.734], [7.447, 10.214, 12.255], [13.559, 1.237, 8.735], [9.483, 9.523, 10.159], [3.979, 0.747, 4.496], [12.305, 13.428, 5.004], [3.552, 9.712, 6.241], [2.558, 3.247, 4.364], [5.653, 10.829, 9.23], [5.159, 12.231, 3.645], [12.485, 11.883, 8.716], [13.517, 8.866, 1.328], [10.42, 3.765, 7.148], [10.189, 13.993, 6.694], [8.458, 4.528, 5.339], [1.299, 7.825, 11.962]]}}, "run_times": ["melt and quench on a learned NEP in LAMMPS, and an anneal on PET-MAD-S 1.6, 6 runs (97 to 101 atoms): 1,002 to 1,651 s each on 4 vCPUs (AMD EPYC).", "r²SCAN+rVV10 relaxation in VASP, 6 runs (97 to 101 atoms): 875 to 2,797 s each on 16 vCPUs (AMD EPYC, Intel Xeon).", "r²SCAN response to a field in VASP, 3 runs (97 to 99 atoms): 1,978 to 4,790 s each on 16 vCPUs (AMD EPYC).", "r²SCAN+rVV10 force constants in VASP, 2 runs (97 to 99 atoms): 503 to 581 s each on 16 vCPUs (AMD EPYC, Intel Xeon).", "r²SCAN+rVV10 elastic constants in VASP, 6 runs (97 to 101 atoms): 782 to 1,315 s each on 16 vCPUs (AMD EPYC, Intel Xeon).", "HSE06 levels in VASP, 4 runs (97 to 101 atoms): 205 to 282 s each on 16 vCPUs (AMD EPYC, Intel Xeon).", "r²SCAN optical spectrum in VASP, 4 runs (97 to 101 atoms): 340 to 1,452 s each on 16 vCPUs (AMD EPYC, Intel Xeon).", "r²SCAN response to a field in VASP, with no result: 67 s on 16 vCPUs (Intel Xeon)."]}